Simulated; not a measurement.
{"formula": "CaZrIr4", "space_group": "F-43m", "property": "optical response and colour of a metal", "method": {"name": "r²SCAN", "program": "dft", "known_error": "In our tests on 21 metals, its reflectance near 633 nm missed the measured one by 4 percentage points in the median, but by 19 to 28 in copper, TiN and AuAl₂, and in an earlier test by 38 in VN."}, "notes": ["The spectrum is that of independent particles, without local fields or spin–orbit coupling. The free electrons' damping isn't calculated, but taken as 0.1 eV. The transitions between bands are smeared by 0.1 eV, and their lifetimes, which would smooth peaks and dips, are left out.", "A reflectance is a flat surface's at normal incidence, and the colour is that of its mirror reflection in daylight. They and ε are means over polarisations. The film is free-standing and has that mean ε, and the sunlight is AM1.5G. The sphere is far smaller than the wavelength, and a value for a range is a mean over photon energy. The dip is the lowest clear local minimum from 390 to 750 nm, and its place is only rough.", "The lowest plasmon is taken as the first energy at which ε₁ rises through zero with an ε₂ under 2, or under 5 if that zero is sharp. The strongest peak of energy loss can lie far higher. Over 8 eV ε₁ often grazes zero, so the plasmon can be many eV wide, and another zero could have counted. Its energy hasn't been tested against measurement."], "structure": {"cell": {"a": 7.441}, "sites": [["Ca", "4a", 0, 0, 0], ["Zr", "4c", 0.25, 0.25, 0.25], ["Ir", "16e", 0.6251, 0.6251, 0.6251]], "relaxed_in": "r²SCAN", "starting_structure": "a calculated one from the Alexandria database"}, "values": {"unscreened_plasma_energy_of_free_electrons_eV": 2.42, "lowest_plasmon_eV": 8.3, "interband_onset_eV": null, "reflectance_percent": {"450 nm": 72, "550 nm": 69, "633 nm": 68, "650 nm": 67}, "permittivity_at_633_nm": {"ε1": -2.9, "ε2": 49}, "dip_in_reflectance": {"wavelength_nm": 740, "reflectance_percent": 62}, "interband_ε2": {"0.5 eV": 109, "0.75 eV": 79, "1 eV": 74, "1.25 eV": 49, "1.5 eV": 44, "2 eV": 48, "3 eV": 14, "5 eV": 7.3}, "plasmonic_quality_−ε1/ε2_at_633_nm": 0.06, "colour_CIELAB": {"L*": 87, "a*": 0, "b*": -2, "C*": 2}, "sunlight_absorbed_by_an_opaque_piece_percent": 32, "daylight_through_a_10_nm_film_percent": 9, "absorption_of_a_small_sphere_in_water_um2_per_um3": {"400 to 700 nm": 8.9, "700 to 1350 nm": 2.9}, "mean_interband_ε2_from_800_to_2500_nm": 68}, "ground_state": {"method": "r²SCAN", "program": "dft", "energy_above_hull_meV_per_atom": 66, "magnetic_order": "none"}, "notes_on_the_results": {"notes": ["The mean ε₁ first rises through zero at 0.18 eV, but with an ε₂ of 176 that is too damped to count as a plasmon. The lowest zero that is sharp, or has little loss, is the plasmon at 8.30 eV.", "The mean ε₂ of the transitions between bands is already over 1 at 0.3 eV, the lowest energy that is looked at, so no onset is given. A clear window, in which it stays under 1 just above the plasmon, is looked for only where the plasmon lies under 5 eV.", "The absorption of a small sphere of it in water has no strong, clear peak between 0.5 and 5 eV, but rises to 73 μm² per μm³ by 5 eV. The sphere's plasmon needs ε₁ near −3.5 and a small ε₂."]}, "run_times": {"this_property": ["r²SCAN single point with independent-particle optics (6 atoms, 8×8×8 k-mesh, 62 empty bands): 3.2 min on 4 vCPUs (AMD EPYC)."]}}